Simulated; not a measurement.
{"formula": "C12H7NO3", "space_group": "P-1", "property": "effective masses", "method": {"name": "r²SCAN+rVV10 without spin–orbit coupling or phonons, as the bare bands' conductivity masses, averaged over each edge's carriers at 300 K", "program": "The DFT code and BoltzTraP2 26.3.1"}, "notes": ["A carrier's mass is the harmonic mean over directions.", "The distance to the next band is the least at one k-point, among the states within 0.1 eV of the edge.", "Coordinates of k are in the reciprocal axes of the conventional cell.", "The remaining notes are on the crystal's structure and ground state.", "In a crystal of molecules, the gap in r²SCAN+rVV10 was typically 35 to 45% narrower than by G₀W₀ in our tests."], "structure": {"cell": {"a": 6.782, "b": 6.851, "c": 10.42, "alpha": 75.25, "beta": 85.83, "gamma": 69.08}, "sites": [["C", "2i", 0.0055, 0.1876, 0.3176], ["C", "2i", 0.0122, 0.6951, 0.2668], ["C", "2i", 0.0221, 0.2084, 0.1823], ["C", "2i", 0.0651, 0.7322, 0.0335], ["C", "2i", 0.1471, 0.6914, 0.1606], ["C", "2i", 0.15, 0.7417, 0.9025], ["C", "2i", 0.1524, 0.2215, 0.9831], ["C", "2i", 0.1956, 0.7829, 0.6314], ["C", "2i", 0.2023, 0.2586, 0.7551], ["C", "2i", 0.2916, 0.2139, 0.8802], ["C", "2i", 0.35, 0.7139, 0.8487], ["C", "2i", 0.3706, 0.7351, 0.7129], ["H", "2i", 0.0705, 0.6604, 0.367], ["H", "2i", 0.1411, 0.1517, 0.3797], ["H", "2i", 0.2196, 0.796, 0.526], ["H", "2i", 0.3129, 0.6567, 0.1778], ["H", "2i", 0.4592, 0.174, 0.8932], ["H", "2i", 0.4859, 0.6782, 0.9109], ["H", "2i", 0.4767, 0.2853, 0.3323], ["O", "2i", 0.2067, 0.1846, 0.1134], ["O", "2i", 0.2624, 0.2994, 0.5311], ["O", "2i", 0.4706, 0.7841, 0.3379], ["N", "2i", 0.3407, 0.2576, 0.642]], "relaxed_in": "r²SCAN+rVV10", "starting_structure": "a measured one from the Crystallography Open Database"}, "values": {"electron_mass_mₑ": 5.4, "electron_masses_by_direction_mₑ": {"at 14° from [10−1]": 3.7, "at 15° from b": 5.2, "at 22° from a": 11}, "electron_density_of_states_mass_mₑ": 5.0, "effective_density_of_conduction_states_at_300_K_per_cm3": 2.8e+20, "conduction_bottom_at": "Γ", "distance_to_the_next_conduction_band_eV": 0.12, "hole_mass_mₑ": 8.3, "hole_masses_by_direction_mₑ": {"at 16° from the normal to the ac plane": 4.2, "at 18° from a": 12, "at 12° from c": 23}, "hole_density_of_states_mass_mₑ": 8.5, "effective_density_of_valence_states_at_300_K_per_cm3": 6.2e+20, "valence_top_at": "near k = (0.36, −0.11, 0.33)", "distance_to_the_next_valence_band_eV": 0.04}, "ground_state": {"method": "r²SCAN+rVV10", "program": "dft", "energy_above_hull_meV_per_atom": 370, "magnetic_order": "none"}, "notes_on_the_results": {"notes": ["The remaining notes are on the crystal's structure and ground state.", "Its volume ends 7% smaller than in the measured structure from which it began. The calculation leaves out thermal and zero-point expansion."], "on_the_method": {"known_error": "We have no test on crystals of molecules or on bands as narrow as its electrons' and holes', whose masses depend strongly on the functional, and whose real carriers often hop as small polarons."}}, "run_times": {"this_property": ["r²SCAN+rVV10 single point with band energies, 6 runs (46 atoms, 24 k-points): from 8 s (bands at 1 k-point) to 46 s (bands at 320 k-points) on 16 vCPUs, summing to 2.4 min.", "BoltzTraP2, band interpolation and Boltzmann transport (46 atoms, 5 bands, 502 irreducible k-points): 7 s on 4 vCPUs (AMD EPYC).", "Together these used 38 vCPU-minutes."]}}